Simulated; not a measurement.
{"formula": "Sc8Ta", "space_group": "I4/mmm", "property": "relaxed structure and formation energy", "method": {"name": "r²SCAN", "program": "dft", "known_error": "On alloys and other crystals with few anions or none in our tests, it missed measured formation enthalpies by 0.05 eV per atom and volumes by 1.5% on average. Its competing phases and elements may have used any of our builds. Put on one zero, their energies agreed within 0.13 meV per atom in nine of ten, but about one magnetic run in fifty ended in another state."}, "notes": ["A learned potential took the relaxation's first steps, and DFT finished it. No distortion of lower symmetry was looked for, except any that an order of spins or orbitals brings, so the crystal may be unstable against one.", "The values with spin–orbit coupling rest on a further run, with no atom moved and the spins started along c. All the others leave it out.", "The hull is built from a list of measured and predicted phases of these elements, in the same method. Most of those were relaxed by a learned potential and then loosely by DFT, which in a few left the potential's cell as it was.", "In our tests the cohesive energies of 22 transition metals missed by 0.4 eV per atom on average, and a compound carries its elements' errors in proportion.", "The states at the Fermi level are averaged over about 0.1 eV.", "A label such as Sc1 counts that element's sites, in the structure's order.", "The formation energy is relative to hcp Sc (ferromagnetic in r²SCAN, unlike the real metal; the moments lower that metal by about 40 meV per Sc atom) and bcc Ta.", "Our list of phases has no other structure of this formula, so none was compared."], "caution": "Some of these results are doubtful; see the notes after them.", "structure": {"cell": {"a": 9.679, "c": 4.588}, "sites": [["Sc", "8h", 0.3429, 0.3429, 0], ["Sc", "8i", 0.3232, 0, 0], ["Ta", "2a", 0, 0, 0]], "relaxed_in": "r²SCAN", "before_relaxation": {"source": "a calculated one from the Alexandria database", "space_group": "I4/mmm", "cell": {"a": 9.635, "c": 4.535}, "sites": [["Sc", "8h", 0.3421, 0.3421, 0], ["Sc", "8i", 0.3234, 0, 0], ["Ta", "2a", 0, 0, 0]]}}, "values": {"formation_energy_eV_per_atom": 0.12, "energy_above_hull_meV_per_atom": 121, "cohesive_energy_eV_per_atom": 4.34, "band_gap_eV": 0.0, "states_at_fermi_level_per_eV_per_atom": 1.14, "unenhanced_sommerfeld_coefficient_mJ_per_K2_per_mol_of_atoms": 2.69, "density_g_per_cm3": 4.18, "volume_Å3_per_atom": 23.88, "magnetic_order": "antiferromagnetic", "kind_of_order_is_decided_in_this_method": true, "net_moment_μB_per_formula_unit": 0.0, "formation_energy_with_spin_orbit_eV_per_atom": 0.119, "band_gap_with_spin_orbit_eV": 0.0, "states_at_fermi_level_with_spin_orbit_per_eV_per_atom": 1.15, "dimensions_of_bonding": 3, "is_polar": false, "nearest_neighbours_Å": {"Sc–Sc": 3.04, "Sc–Ta": 3.13}, "neighbours": {"Sc1": "10 Sc at 3.04 to 3.42 Å and 2 Ta at 3.14 Å [cuboctahedron]", "Sc2": "1 Ta at 3.13 Å and 11 Sc at 3.19 to 3.42 Å [cuboctahedron]", "Ta": "12 Sc (4 at 3.13 and 8 at 3.14 Å) [cuboctahedron]"}, "lowest_mixture_of_other_formulas": [{"formula": "Sc", "share_of_atoms": 0.889}, {"formula": "Ta", "space_group": "P-42_1m", "share_of_atoms": 0.111, "formation_energy_eV_per_atom": -0.01, "lies_below_the_elements_reference": true, "structure_is_from": "the Materials Project"}], "energy_above_that_mixture_meV_per_atom": 121}, "notes_on_the_results": {"notes": ["DFT often gives a metal weak moments that the real one lacks, so this one's may not be real."]}, "run_times": {"relaxation_and_ground_state": ["The learned potential PET-MAD, first guess at the structure, which DFT may not use (9 atoms): 11 s on 4 vCPUs (AMD EPYC).", "r²SCAN single point, 14 runs: from 8 s (9 atoms, 160 k-points, light settings) to 94 s (9 atoms, 375 k-points, spin-polarised) on 4 vCPUs (Intel Xeon), summing to 8.0 min.", "r²SCAN single point, 2 runs (spin-polarised): 43 s (9 atoms, 160 k-points, light settings) and 94 s (18 atoms, 324 k-points) on 16 vCPUs (Intel Xeon).", "r²SCAN relaxation (9 atoms, 180 k-points, 6 steps): 36 s on 4 vCPUs (Intel Xeon).", "r²SCAN relaxation, 3 runs (spin-polarised): from 21 s (9 atoms, 180 k-points, 4 steps) to 1.7 min (18 atoms, 324 k-points, 4 steps) on 16 vCPUs (Intel Xeon), summing to 2.4 min.", "r²SCAN single point with band energies (18 atoms, 324 k-points, bands at 77 k-points, spin-polarised): 2.5 min on 16 vCPUs (Intel Xeon).", "r²SCAN single point with density of states (18 atoms, 63 k-points, 504-point k-mesh for the density of states, spin-polarised): 29 s on 16 vCPUs (Intel Xeon).", "r²SCAN+SOC single point with density of states (18 atoms, 63 k-points, 504-point k-mesh for the density of states): 2.3 min on 16 vCPUs (Intel Xeon).", "Together these used 3.2 vCPU-hours."]}}